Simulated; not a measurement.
{"formula": "NiPt2Ag", "space_group": "R3m", "property": "plasma frequency and Fermi velocity", "method": {"name": "r²SCAN", "program": "The DFT code and BoltzTraP2 26.3.1", "known_error": "In our tests on 28 metals, its plasma frequencies missed the measured ones by 13% in the median and were mostly too high, most of all in the magnets Fe and FeSn, at 1.7 and 2.6 times the measured."}, "notes": ["BoltzTraP2 interpolated the bands from 338 irreducible k-points. The sums over the Fermi surface are at 300 K, without spin–orbit coupling. The plasma frequency is Drude's, unscreened. All electrons are taken to have one mean free path λ, which isn't calculated. Correlations that make electrons heavier are left out.", "These are the figures of the magnetic order that is given, and can change much with that order.", "The remaining notes are on the crystal's structure and ground state.", "r²SCAN can give a metal moments that are too large, or that the real one lacks, and can choose the wrong order."], "structure": {"cell": {"a": 2.762, "c": 26.887}, "sites": [["Ni", "3a", 0, 0, 0], ["Pt", "3a", 0, 0, 0.4092], ["Pt", "3a", 0, 0, 0.5907], ["Ag", "3a", 0, 0, 0.8331]], "relaxed_in": "r²SCAN", "starting_structure": "a calculated one from the Alexandria database"}, "values": {"plasma_frequency_eV": 6.89, "rms_fermi_velocity_1e5_m_per_s": 6.13, "resistivity_times_mean_free_path_1e-16_ohm_m2": 7.71, "lowest_plasma_frequency_eV": 5.23, "highest_plasma_frequency_eV": 7.59, "resistivity_times_mean_free_path_along_best_axis_1e-16_ohm_m2": 6.49, "resistivity_times_mean_free_path_along_worst_axis_1e-16_ohm_m2": 12.4, "spin_polarisation_of_current_percent": 13}, "ground_state": {"method": "r²SCAN", "program": "dft", "energy_above_hull_meV_per_atom": 26, "magnetic_order": "ferromagnetic"}, "notes_on_the_results": {"notes": ["The plasma frequency is 7.59 eV in the ab plane and 5.23 along c, with a root mean square of 6.89.", "The resistivity times λ is 6.49 × 10⁻¹⁶ Ω m² in the ab plane and 12.4 along c, with a harmonic mean of 7.71.", "The mean plasma frequency is 5.19 eV for the majority spin and 4.53 eV for the minority spin, which add in squares. In these sums the two spins have 0.19 and 0.52 states per eV and atom, with root-mean-square velocities of 8.93 and 4.71 × 10⁵ m/s. With one relaxation time, the current's spin polarisation is 13%, in favour of the majority spin."]}, "run_times": {"this_property": ["r²SCAN single point with band energies, 3 runs (4 atoms, 4,624 k-points, spin-polarised): from 28 s (bands at 140 k-points) to 52 s (bands at 320 k-points) on 16 vCPUs (Intel Xeon), summing to 2.0 min.", "BoltzTraP2, band interpolation and Boltzmann transport, 2 runs (4 atoms, 12 bands): 22 s (140 irreducible k-points) and 25 s (338 irreducible k-points) on 4 vCPUs (Intel Xeon).", "Together these used 36 vCPU-minutes."]}}